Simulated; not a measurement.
{"material": "Fm-3m ScS(100) on P4₂/mnm IrO₂(110)", "family": "joints between two conductors", "design": {"substrate": "IrO2", "film": "ScS", "fit": 1}, "method": "One abrupt interface between two stoichiometric slabs in vacuum, at 0 K, with the film strained to the substrate. Indices are on the axes of each space group's standard setting. Each crystal was relaxed beforehand in r²SCAN+rVV10 in VASP. The learned potential PET-MAD ranked its faces and endings, and with D3 chose the arrangement, and but for magnetic metals and some other magnets set the film's thinning and inner displacements and each slab's far face, which DFT holds as they are. r²SCAN+rVV10 in our DFT code (PAW, 480 eV, dipole correction) relaxed up to 6 Å on each side of the interface, and the same atoms of each slab alone, for up to three pairs of endings. The values are those of the pair with the highest work of separation less the cost of its two cuts, which is the potential's less what the bare slabs gain in DFT.", "check_against_measurements": {"summary": "The works were compared with published values for 30 pairs. The 6 pairs of solid elements, whose values rest on estimated surface energies, were 0.27 J/m² off (root mean square), but the 24 of a metal on a carbide, nitride or boride, mostly measured as liquid drops and then raised by 28% (the median by which the solid metals' calculated surface energies exceed their liquids' measured surface tensions), were 1.3 J/m² too high on average, and their differences hardly beat predicting none (1.15 against 1.26 J/m²). The work functions of 41 faces, nearly all of elements, were 0.31 eV off, and 0.11 eV too low on average. Works between other compounds, and the distance, are unchecked. About a fifth of the library was added after this comparison: most of its magnets, ordered alloys and semimetals, every crystal of over 24 atoms, and those with Pr, Nd or a noble gas.", "properties": {"work of separation": {"bar": "missed, with an error in a change of 1.18 J/m², against a bar of 0.45 and 1.44 for predicting no change", "least_change_taken_as_resolved": "1.45 J/m²"}, "contact potential": {"bar": "missed, with an error in a change of 0.41 eV, against a bar of 0.30 and 0.82 for predicting no change", "least_change_taken_as_resolved": "0.45 eV"}}}, "warnings": ["Nothing tests how far the two crystals would react in time, or whether this interface could be grown. Other faces, endings or oxygen contents can give very different values."], "caution": "Some of these results are doubtful; see the notes after them.", "substrate": {"formula": "IrO2", "space_group": "P4_2/mnm", "lattice_lengths_A": [4.47, 4.47, 3.159], "face": "(110)", "cells_in_the_ending": 1, "outer_planes_before_relaxing": "O, Ir₂O₂ at 1.2 Å, O at 2.4 Å", "on_the_relaxed_bare_face": "each element's outermost atom lies at a depth of 0.0 Å for O and 1.2 Å for Ir", "bare_work_function_eV": 6.05}, "film": {"formula": "ScS", "space_group": "Fm-3m", "lattice_lengths_A": [5.205, 5.205, 5.205], "face": "(100)", "cells_in_the_ending": 1, "outer_planes_before_relaxing": "ScS, ScS at 2.6 Å", "on_the_relaxed_bare_face": "each element's outermost atom lies at a depth of 0.0 Å for S and 0.4 Å for Sc", "note": "The lattice lengths are the unstrained crystal's, and the bare levels the strained film's.", "bare_work_function_eV": 2.95}, "fit": "8 cells of ScS(100) on 5 of IrO₂(110), with [011] along [1-11], in 99.8 Å² and 200 atoms; the film is strained by −4.0% and −4.0% in the plane and +1.0% along its normal", "values": {"work_of_separation_J_per_m2": 3.88, "shortest_distance_across_A": 2.06, "contact_potential_eV": -3.11}, "standard_errors": {}, "definitions": {"work_of_separation_J_per_m2": "The energy to part the interface into two relaxed slabs, with the film still strained.", "shortest_distance_across_A": "The shortest distance between an atom of the substrate and one of the film.", "contact_potential_eV": "The film's work function less the substrate's, on the bare faces that join."}, "search": ["the learned potential PET-MAD, with D3's dispersion, relaxed 32 placings, and has a work of separation of 3.87 J/m² for this one", "IrO₂ ends, before relaxing and in one cell of its face, in O, Ir₂O₂ at 1.2 Å, O at 2.4 Å", "ScS ends, before relaxing and in one cell of its face, in ScS, ScS at 2.6 Å"], "other_endings": [], "bonding": "shortest distance across 2.06 Å (Sc–O, the film's atom first); contacts within 1.17 times their covalent radii and 0.7 Å of both atoms' shortest: Sc–O 20.0 per nm² at 2.06–2.64 Å, S–Ir 1.0 per nm² at 2.50 Å, Sc–Ir 13.0 per nm² at 2.51–2.77 Å", "structure": {"cell_A": [[3.159, 6.322, 0.0], [-12.635, 6.322, 0.0], [0.0, 0.0, 38.4]], "symbols": "O Ir Ir O O O O Ir Ir O O O O Ir Ir O O O O Ir Ir O O O O Ir Ir O O O O Ir Ir O O O O Ir Ir O O O O Ir Ir O O O O Ir Ir O O O O Ir Ir O O O O Ir Ir O O O O Ir Ir O O O O Ir Ir O O O O Ir Ir O O O O Ir Ir O O O O Ir Ir O O O O Ir Ir O O O O Ir Ir O O O O Ir Ir O O O O Ir Ir O O O Sc S Sc S Sc S Sc S Sc S Sc S Sc S Sc S Sc S Sc S Sc S Sc S Sc S Sc S Sc S Sc S Sc S Sc S Sc S Sc S Sc S Sc S Sc S Sc S Sc S Sc S Sc S Sc S Sc S Sc S Sc S Sc S Sc S Sc S Sc S Sc S Sc S Sc S Sc S Sc S", "substrate_atoms": 120, "positions_from_the_learned_potential_A": [[-9.48, 6.34, 6.52], [-9.48, 9.5, 7.75], [-7.9, 6.34, 7.67], [-7.9, 8.3, 7.63], [-7.9, 10.7, 7.63], [-9.48, 6.33, 8.92], [-9.48, 9.46, 9.67], [-9.48, 6.32, 10.86], [-7.9, 9.48, 10.87], [-7.9, 11.43, 10.86], [-7.9, 7.53, 10.87], [-9.48, 9.48, 12.09], [-9.48, 6.32, 12.83], [-9.47, 9.46, 14.03], [-7.89, 6.3, 14.06], [-7.89, 8.24, 14.06], [-7.89, 10.68, 14.03], [-9.48, 6.28, 15.26], [-9.46, 9.44, 15.99], [-9.47, 6.27, 17.45], [-7.88, 9.36, 17.2], [-7.93, 11.34, 17.53], [-7.89, 7.44, 17.21], [-9.46, 9.31, 18.54], [-6.32, 6.34, 6.52], [-6.32, 9.5, 7.75], [-4.74, 6.34, 7.67], [-4.74, 8.3, 7.63], [-7.9, 4.38, 7.63], [-6.32, 6.33, 8.92], [-6.32, 9.46, 9.67], [-6.32, 6.32, 10.86], [-4.74, 9.48, 10.87], [-7.9, 5.11, 10.86], [-4.74, 7.53, 10.87], [-6.32, 9.48, 12.09], [-6.32, 6.32, 12.83], [-6.32, 9.46, 14.04], [-4.74, 6.31, 14.05], [-4.74, 8.26, 14.05], [-7.91, 4.36, 14.07], [-6.31, 6.3, 15.24], [-6.3, 9.49, 16.0], [-6.31, 6.31, 17.45], [-4.74, 9.51, 17.21], [-7.86, 5.11, 17.48], [-4.78, 7.53, 17.27], [-6.26, 9.54, 18.66], [-3.16, 6.34, 6.52], [-6.32, 3.18, 7.75], [-1.58, 6.34, 7.67], [-1.58, 8.3, 7.63], [-4.74, 4.38, 7.63], [-3.16, 6.33, 8.92], [-3.16, 9.46, 9.67], [-3.16, 6.32, 10.86], [-4.74, 3.16, 10.87], [-4.74, 5.11, 10.86], [-1.58, 7.53, 10.87], [-3.16, 9.48, 12.09], [-3.16, 6.32, 12.83], [-3.16, 9.48, 14.03], [-1.58, 6.32, 14.06], [-1.57, 8.27, 14.07], [-4.74, 4.36, 14.02], [-3.15, 6.3, 15.24], [-3.16, 9.47, 15.99], [-3.21, 6.36, 17.4], [-4.75, 3.17, 17.23], [-4.74, 5.11, 17.46], [-1.6, 7.56, 17.58], [-6.34, 3.18, 18.54], [-0.0, 0.02, 6.52], [-0.0, 3.18, 7.75], [-11.06, 6.34, 7.67], [-11.06, 8.3, 7.63], [1.58, 4.38, 7.63], [-0.0, 0.01, 8.92], [-0.0, 3.14, 9.67], [-9.48, 12.64, 10.86], [-11.06, 9.48, 10.87], [1.58, 5.11, 10.86], [-11.06, 7.53, 10.87], [0.0, 3.16, 12.09], [0.0, 0.0, 12.83], [0.01, 3.16, 14.03], [-11.05, 6.31, 14.07], [-11.06, 8.26, 14.05], [1.59, 4.36, 14.04], [-9.46, 12.63, 15.31], [-0.02, 3.17, 15.99], [-9.49, 12.62, 17.31], [-11.06, 9.44, 17.21], [1.55, 5.09, 17.33], [-11.07, 7.5, 17.46], [-0.01, 3.11, 18.55], [-0.0, 6.34, 6.52], [-3.16, 3.18, 7.75], [1.58, 6.34, 7.67], [-1.58, 1.98, 7.63], [-1.58, 4.38, 7.63], [-0.0, 6.33, 8.92], [-3.16, 3.14, 9.67], [0.0, 6.32, 10.86], [-1.58, 3.16, 10.87], [-1.58, 5.11, 10.86], [-1.58, 1.21, 10.87], [-3.16, 3.16, 12.09], [0.0, 6.32, 12.83], [-3.16, 3.16, 14.04], [1.58, 6.32, 14.08], [-1.58, 1.94, 14.04], [-1.58, 4.37, 14.07], [-0.02, 6.38, 15.28], [-3.16, 3.21, 16.0], [0.01, 6.37, 17.46], [-1.58, 3.27, 17.2], [-1.6, 5.19, 17.55], [-1.57, 1.27, 17.35], [-3.16, 3.26, 18.53], [-0.01, 6.07, 31.48], [-0.8, 0.54, 31.88], [-0.79, 0.54, 29.15], [-0.0, 6.07, 29.01], [-0.0, 6.08, 26.46], [-0.79, 0.55, 26.46], [-0.81, 0.55, 23.96], [-0.06, 6.04, 23.84], [1.11, 4.67, 19.32], [3.04, 6.36, 19.77], [-9.48, 10.82, 31.48], [-10.27, 5.28, 31.88], [-10.27, 5.28, 29.15], [-9.48, 10.81, 29.01], [-9.48, 10.82, 26.46], [-10.27, 5.29, 26.46], [-10.22, 5.3, 23.71], [-9.46, 10.78, 23.87], [-8.0, 10.47, 19.46], [-9.92, 5.59, 21.18], [-6.32, 9.23, 31.48], [-7.11, 3.7, 31.88], [-7.11, 3.7, 29.15], [-6.32, 9.23, 29.01], [-6.32, 9.24, 26.46], [-7.11, 3.71, 26.46], [-7.11, 3.7, 23.67], [-6.36, 9.15, 23.83], [-5.06, 7.88, 19.31], [-7.02, 3.58, 21.21], [-3.16, 7.65, 31.48], [-3.95, 2.12, 31.88], [-3.95, 2.12, 29.15], [-3.16, 7.65, 29.01], [-3.16, 7.66, 26.46], [-3.95, 2.13, 26.46], [-3.98, 2.12, 23.67], [-3.23, 7.58, 23.84], [-1.72, 6.39, 19.44], [-0.67, 8.18, 21.11], [-1.58, 2.91, 31.48], [0.78, 3.7, 31.88], [0.79, 3.7, 29.15], [-1.58, 2.91, 29.01], [-1.58, 2.92, 26.46], [0.79, 3.71, 26.46], [0.78, 3.71, 23.2], [-1.61, 2.97, 23.85], [-1.74, 2.01, 19.36], [-10.38, 9.52, 21.16], [-11.06, 7.65, 31.48], [-8.69, 8.44, 31.88], [-8.69, 8.44, 29.15], [-11.06, 7.65, 29.01], [-11.06, 7.66, 26.46], [-8.69, 8.45, 26.46], [-8.7, 8.43, 22.82], [-11.03, 7.69, 23.86], [-10.38, 7.56, 19.45], [-7.28, 7.68, 20.8], [-7.9, 6.07, 31.48], [-5.53, 6.86, 31.88], [-5.53, 6.86, 29.15], [-7.9, 6.07, 29.01], [-7.9, 6.08, 26.46], [-5.53, 6.87, 26.46], [-5.58, 6.88, 22.77], [-7.82, 6.15, 23.88], [-7.88, 5.32, 19.52], [-3.96, 6.02, 20.97], [-4.74, 4.49, 31.48], [-2.37, 5.28, 31.88], [-2.37, 5.28, 29.15], [-4.74, 4.49, 29.01], [-4.74, 4.5, 26.46], [-2.37, 5.29, 26.46], [-2.41, 5.32, 22.8], [-4.71, 4.57, 23.84], [-4.81, 3.83, 19.69], [-0.87, 4.39, 21.0]], "relaxed_positions_A": [[-9.48, 6.34, 6.52], [-9.48, 9.5, 7.75], [-7.9, 6.34, 7.67], [-7.9, 8.3, 7.63], [-7.9, 10.7, 7.63], [-9.48, 6.33, 8.92], [-9.48, 9.46, 9.67], [-9.48, 6.32, 10.86], [-7.9, 9.48, 10.87], [-7.9, 11.43, 10.86], [-7.9, 7.53, 10.87], [-9.48, 9.48, 12.09], [-9.48, 6.32, 12.83], [-9.47, 9.47, 14.03], [-7.9, 6.3, 14.05], [-7.9, 8.25, 14.04], [-7.89, 10.68, 14.03], [-9.47, 6.25, 15.25], [-9.46, 9.48, 15.97], [-9.47, 6.27, 17.47], [-7.88, 9.36, 17.15], [-7.93, 11.34, 17.52], [-7.9, 7.44, 17.13], [-9.43, 9.34, 18.51], [-6.32, 6.34, 6.52], [-6.32, 9.5, 7.75], [-4.74, 6.34, 7.67], [-4.74, 8.3, 7.63], [-7.9, 4.38, 7.63], [-6.32, 6.33, 8.92], [-6.32, 9.46, 9.67], [-6.32, 6.32, 10.86], [-4.74, 9.48, 10.87], [-7.9, 5.11, 10.86], [-4.74, 7.53, 10.87], [-6.32, 9.48, 12.09], [-6.32, 6.32, 12.83], [-6.31, 9.47, 14.03], [-4.74, 6.31, 14.05], [-4.74, 8.26, 14.04], [-7.89, 4.36, 14.03], [-6.32, 6.26, 15.25], [-6.31, 9.52, 15.97], [-6.32, 6.29, 17.46], [-4.73, 9.52, 17.19], [-7.88, 5.08, 17.68], [-4.78, 7.53, 17.2], [-6.3, 9.45, 18.54], [-3.16, 6.34, 6.52], [-6.32, 3.18, 7.75], [-1.58, 6.34, 7.67], [-1.58, 8.3, 7.63], [-4.74, 4.38, 7.63], [-3.16, 6.33, 8.92], [-3.16, 9.46, 9.67], [-3.16, 6.32, 10.86], [-4.74, 3.16, 10.87], [-4.74, 5.11, 10.86], [-1.58, 7.53, 10.87], [-3.16, 9.48, 12.09], [-3.16, 6.32, 12.83], [-3.16, 9.47, 14.03], [-1.58, 6.31, 14.04], [-1.58, 8.26, 14.06], [-4.74, 4.36, 14.02], [-3.15, 6.26, 15.24], [-3.16, 9.46, 15.97], [-3.21, 6.32, 17.39], [-4.75, 3.1, 17.16], [-4.76, 5.06, 17.44], [-1.6, 7.51, 17.5], [-6.3, 3.06, 18.5], [-0.0, 0.02, 6.52], [-0.0, 3.18, 7.75], [-11.06, 6.34, 7.67], [-11.06, 8.3, 7.63], [1.58, 4.38, 7.63], [-0.0, 0.01, 8.92], [-0.0, 3.14, 9.67], [-9.48, 12.64, 10.86], [-11.06, 9.48, 10.87], [1.58, 5.11, 10.86], [-11.06, 7.53, 10.87], [0.0, 3.16, 12.09], [0.0, 0.0, 12.83], [0.0, 3.15, 14.03], [-11.04, 6.3, 14.06], [-11.05, 8.25, 14.05], [1.58, 4.36, 14.04], [-9.46, 12.59, 15.3], [0.0, 3.19, 15.99], [-9.49, 12.62, 17.3], [-11.04, 9.44, 17.16], [1.56, 5.1, 17.36], [-11.04, 7.48, 17.25], [0.02, 3.01, 18.56], [-0.0, 6.34, 6.52], [-3.16, 3.18, 7.75], [1.58, 6.34, 7.67], [-1.58, 1.98, 7.63], [-1.58, 4.38, 7.63], [-0.0, 6.33, 8.92], [-3.16, 3.14, 9.67], [0.0, 6.32, 10.86], [-1.58, 3.16, 10.87], [-1.58, 5.11, 10.86], [-1.58, 1.21, 10.87], [-3.16, 3.16, 12.09], [0.0, 6.32, 12.83], [-3.15, 3.16, 14.03], [1.57, 6.31, 14.06], [-1.58, 1.94, 14.06], [-1.57, 4.36, 14.02], [-0.03, 6.3, 15.27], [-3.15, 3.23, 15.98], [0.01, 6.35, 17.43], [-1.58, 3.26, 17.18], [-1.6, 5.15, 17.66], [-1.58, 1.25, 17.25], [-3.19, 3.22, 18.49], [-0.04, 6.19, 31.53], [-0.83, 0.65, 31.93], [-0.82, 0.65, 29.2], [-0.03, 6.18, 29.06], [-0.03, 6.19, 26.51], [-0.82, 0.66, 26.51], [-0.83, 0.64, 24.0], [-0.07, 6.13, 23.89], [1.03, 4.66, 19.31], [2.98, 6.31, 19.79], [-9.51, 10.93, 31.53], [-10.3, 5.39, 31.93], [-10.3, 5.39, 29.2], [-9.51, 10.93, 29.06], [-9.51, 10.93, 26.51], [-10.3, 5.4, 26.51], [-10.28, 5.43, 23.61], [-9.52, 10.87, 23.89], [-7.91, 10.54, 19.42], [-9.96, 5.81, 21.21], [-6.35, 9.35, 31.53], [-7.14, 3.81, 31.93], [-7.14, 3.81, 29.2], [-6.35, 9.35, 29.06], [-6.35, 9.35, 26.51], [-7.14, 3.82, 26.51], [-7.13, 3.84, 23.52], [-6.38, 9.3, 23.87], [-4.96, 7.89, 19.22], [-6.93, 4.0, 21.13], [-3.19, 7.77, 31.53], [-3.98, 2.23, 31.93], [-3.98, 2.23, 29.2], [-3.19, 7.77, 29.06], [-3.19, 7.77, 26.51], [-3.98, 2.24, 26.51], [-3.99, 2.21, 23.43], [-3.24, 7.72, 23.88], [-1.74, 6.47, 19.42], [-0.71, 8.31, 21.03], [-1.61, 3.02, 31.53], [0.75, 3.81, 31.93], [0.76, 3.81, 29.2], [-1.61, 3.02, 29.06], [-1.61, 3.03, 26.51], [0.76, 3.82, 26.51], [0.7, 3.83, 22.98], [-1.62, 3.06, 23.89], [-1.86, 1.85, 19.26], [-10.36, 9.51, 21.14], [-11.09, 7.77, 31.53], [-8.72, 8.56, 31.93], [-8.72, 8.56, 29.2], [-11.09, 7.77, 29.06], [-11.09, 7.77, 26.51], [-8.72, 8.56, 26.51], [-8.75, 8.5, 22.84], [-11.08, 7.83, 23.92], [-10.68, 7.7, 19.28], [-7.1, 7.93, 20.96], [-7.93, 6.19, 31.53], [-5.56, 6.98, 31.93], [-5.56, 6.98, 29.2], [-7.93, 6.18, 29.06], [-7.93, 6.19, 26.51], [-5.56, 6.98, 26.51], [-5.58, 6.97, 22.84], [-7.87, 6.26, 23.94], [-7.9, 5.82, 19.61], [-3.94, 6.23, 21.0], [-4.77, 4.6, 31.53], [-2.4, 5.39, 31.93], [-2.4, 5.39, 29.2], [-4.77, 4.6, 29.06], [-4.77, 4.61, 26.51], [-2.4, 5.4, 26.51], [-2.4, 5.4, 22.9], [-4.73, 4.65, 23.89], [-4.86, 4.32, 19.41], [-0.92, 4.49, 21.02]], "largest_force_eV_per_A": 0.06}, "notes_on_the_results": {"warnings": ["The joined cell has rearranged, moving an atom of Sc in ScS by 2.9 Å, and another search could end elsewhere.", "The crystals have begun to react or mix, and the values include that. These atoms have lost at least half of their shortest bonds to their own crystal, and are bonded to the other: 2 Sc of ScS (from S to O)."]}, "run_times": ["structure search with the learned potential PET-MAD and D3 (200 atoms): 734 s on 16 vCPUs (AMD EPYC).", "r²SCAN+rVV10 relaxation of a slab in our DFT code, 3 runs (80 to 200 atoms): 59 to 1,168 s each on 16 vCPUs (AMD EPYC, Intel Xeon).", "r²SCAN+rVV10 single point of a slab in our DFT code, 3 runs (80 to 200 atoms): 122 to 420 s each on 16 vCPUs (Intel Xeon)."]}